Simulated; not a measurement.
{"material": "amorphous Ge₂In₂O₇ on GaN", "family": "amorphous insulators on GaN and silicon carbide", "design": {"channel": "GaN", "host": "In", "guest": "Ge", "share": 0.5, "nitrogen": 0}, "what": "one cell of amorphous Ge₂In₂O₇", "formula": "In20Ge20O70", "method": "Quenched from the melt with the learned potential PET-MAD, which also gave the vibrations, and relaxed with its cell in r²SCAN (our DFT code). The gap with vibrations is from one snapshot, so its difference from the gap at rest is noisy. A gap is at Γ. It passes over one filled level for every 20 anions, and up to as many empty ones that are spread over fewer than ten atoms. The optical permittivity is from r²SCAN in VASP.", "check_against_measurements": {"summary": "Barriers for holes were compared with 18 photoemission values from three groups, mostly of simple oxides on GaN. A change of insulator within one group's values was 0.63 eV off, against 1.03 eV for predicting no change, but among the metal oxides alone it was hardly better than predicting no change. Barriers for electrons failed the same check (1.6 eV off, no better than no change), and oxynitrides, the interface's own dipole and the other properties are unchecked.", "properties": {"barrier for holes": {"bar": "missed, with an error in a change of 0.63 eV, where 0.5 was allowed and predicting no change gives 1.03", "least_change_taken_as_resolved": "0.65 eV"}}, "failed": {"barrier for electrons": "an error in a change of 1.63 eV, against a bar of 0.50 and 1.60 for predicting no change"}}, "known_limit": "Against 12 measured cases on GaN and SiC, ten of this method's conduction edges were within about 0.8 eV, as often high as low. MgO's was about 3 eV too low, and that of an oxide of Al and Ti 1.5 eV too high. So a change in the barrier for electrons between insulators was no better than predicting none.", "caveats": ["By our own rule, a cell is partly crystallised if its cations' strongest Bragg peak is over half a perfect crystal's. Glassy ones have 0.15 to 0.4 of it, and some lie between.", "The hybrid's gaps of these glasses can miss those of real films by about 2 eV either way. Silica's is 9.9 eV against a measured 8.9 (Afanas'ev and Stesmans, 2000), and MgO's barriers on GaN are 2.3 eV for holes and 0.1 for electrons, against a measured 1.2 and 2.8 (Supardan and colleagues, 2019)."], "quench_ps": 13.8, "partly_crystallised": false, "density_g_cm3": 5.22, "optical_permittivity_zz": 3.519, "gap_ev": {"r2scan": 1.971, "hse06": 3.066, "dielectric_dependent_pbe0": 4.14, "dielectric_dependent_pbe0_with_vibrations": 4.031}, "cations": {"Ge": {"anions_around": 4.2, "median_bond_angstrom": 1.765}, "In": {"anions_around": 5.4, "median_bond_angstrom": 2.164}}, "largest_force_left_ev_angstrom": 0.053, "structure_from_learned_potential": {"lattice_angstrom": [[11.592, 0.0, 0.0], [0.0, 11.592, 0.0], [0.0, 0.0, 11.592]], "sites_fractional": [["Ge", 0.5834, 0.4321, 0.8974], ["O", 0.2607, 0.6083, 0.9429], ["O", 0.7712, 0.0505, 0.0652], ["Ge", 0.8441, 0.1155, 0.4589], ["O", 0.7185, 0.4957, 0.9316], ["O", 0.2046, 0.0329, 0.2295], ["O", 0.3417, 0.1924, 0.0678], ["In", 0.4169, 0.1751, 0.8999], ["O", 0.8941, 0.9618, 0.2099], ["O", 0.3736, 0.9062, 0.0922], ["O", 0.8094, 0.1727, 0.3141], ["O", 0.1278, 0.678, 0.4927], ["O", 0.8864, 0.1163, 0.6092], ["O", 0.7271, 0.4848, 0.5784], ["In", 0.5902, 0.7734, 0.525], ["Ge", 0.9921, 0.3021, 0.8485], ["In", 0.8453, 0.3673, 0.2414], ["O", 0.5854, 0.662, 0.6749], ["Ge", 0.2286, 0.9114, 0.146], ["In", 0.6369, 0.0749, 0.6487], ["O", 0.3388, 0.3088, 0.6077], ["Ge", 0.3271, 0.3064, 0.1646], ["Ge", 0.4432, 0.7011, 0.7304], ["O", 0.8368, 0.6851, 0.7632], ["In", 0.8675, 0.034, 0.7874], ["O", 0.1442, 0.955, 0.0253], ["O", 0.4145, 0.315, 0.2864], ["O", 0.7994, 0.2541, 0.1113], ["O", 0.1778, 0.4425, 0.5136], ["In", 0.0686, 0.5254, 0.3991], ["In", 0.1579, 0.1516, 0.0394], ["O", 0.6221, 0.6186, 0.1035], ["O", 0.0476, 0.7162, 0.9141], ["O", 0.8909, 0.554, 0.3998], ["Ge", 0.9058, 0.7469, 0.8874], ["Ge", 0.5048, 0.9842, 0.116], ["O", 0.3645, 0.6722, 0.3933], ["In", 0.1826, 0.9448, 0.8423], ["O", 0.2042, 0.7784, 0.2149], ["O", 0.4181, 0.6661, 0.1746], ["O", 0.0074, 0.1616, 0.1788], ["In", 0.533, 0.4949, 0.6165], ["Ge", 0.3748, 0.1637, 0.6031], ["O", 0.3539, 0.9334, 0.4086], ["O", 0.7674, 0.7353, 0.523], ["Ge", 0.038, 0.7979, 0.4961], ["Ge", 0.8581, 0.1172, 0.1761], ["In", 0.0679, 0.1344, 0.62], ["In", 0.7929, 0.4962, 0.7419], ["O", 0.2061, 0.5359, 0.2771], ["Ge", 0.7574, 0.5732, 0.0585], ["O", 0.754, 0.9136, 0.6967], ["O", 0.3432, 0.4374, 0.0911], ["In", 0.2167, 0.0443, 0.4072], ["In", 0.3153, 0.3755, 0.4285], ["Ge", 0.7493, 0.5308, 0.4354], ["O", 0.2573, 0.1001, 0.8755], ["In", 0.4756, 0.7146, 0.0159], ["O", 0.8178, 0.7035, 0.0048], ["O", 0.0016, 0.3616, 0.327], ["O", 0.9713, 0.8178, 0.6295], ["O", 0.6961, 0.0973, 0.8095], ["O", 0.4897, 0.4114, 0.4729], ["O", 0.8838, 0.1978, 0.8717], ["O", 0.5604, 0.2965, 0.9549], ["O", 0.6196, 0.4139, 0.7535], ["O", 0.0739, 0.2878, 0.7149], ["O", 0.3186, 0.3638, 0.8473], ["O", 0.9244, 0.436, 0.832], ["O", 0.4692, 0.1348, 0.7182], ["O", 0.7602, 0.7842, 0.2415], ["O", 0.3792, 0.5656, 0.6984], ["In", 0.5823, 0.2764, 0.404], ["O", 0.0447, 0.0206, 0.7603], ["O", 0.6252, 0.6151, 0.4067], ["In", 0.2134, 0.4121, 0.6917], ["In", 0.5864, 0.7054, 0.2567], ["O", 0.5226, 0.0478, 0.2571], ["O", 0.6989, 0.1758, 0.5048], ["O", 0.5699, 0.9608, 0.5329], ["O", 0.7096, 0.4013, 0.3529], ["O", 0.8736, 0.8912, 0.9135], ["O", 0.5384, 0.0756, 0.0027], ["O", 0.1225, 0.5531, 0.7445], ["O", 0.4539, 0.1436, 0.4677], ["O", 0.4197, 0.7983, 0.6156], ["O", 0.5549, 0.8413, 0.3614], ["O", 0.9661, 0.7923, 0.366], ["Ge", 0.8233, 0.7936, 0.6451], ["Ge", 0.0798, 0.234, 0.3023], ["O", 0.008, 0.1345, 0.4256], ["O", 0.8552, 0.5152, 0.1474], ["O", 0.8095, 0.9649, 0.4399], ["O", 0.0885, 0.2954, 0.9609], ["Ge", 0.1655, 0.661, 0.8328], ["O", 0.2027, 0.2231, 0.3964], ["Ge", 0.8476, 0.8741, 0.3262], ["Ge", 0.4964, 0.9822, 0.3982], ["In", 0.286, 0.7839, 0.5033], ["Ge", 0.3299, 0.4735, 0.9472], ["O", 0.4755, 0.5333, 0.9276], ["O", 0.227, 0.7861, 0.7742], ["O", 0.4617, 0.7767, 0.8573], ["O", 0.1781, 0.2853, 0.1858], ["Ge", 0.292, 0.6585, 0.2617], ["O", 0.2456, 0.0846, 0.5932], ["O", 0.1447, 0.9045, 0.4988], ["In", 0.7092, 0.1852, 0.9633], ["In", 0.7754, 0.8738, 0.0779], ["O", 0.589, 0.8544, 0.0936]]}, "structure_after_r2scan": {"lattice_angstrom": [[11.573, -0.033, -0.097], [-0.033, 11.546, 0.048], [-0.097, 0.048, 11.592]], "sites_fractional": [["Ge", 0.583, 0.433, 0.9013], ["O", 0.2582, 0.6021, 0.9458], ["O", 0.7649, 0.052, 0.0699], ["Ge", 0.8463, 0.1194, 0.4571], ["O", 0.7189, 0.4984, 0.9336], ["O", 0.2038, 0.0317, 0.2271], ["O", 0.345, 0.1859, 0.0693], ["In", 0.4158, 0.1766, 0.898], ["O", 0.8998, 0.965, 0.2097], ["O", 0.3715, 0.9045, 0.0914], ["O", 0.8151, 0.1756, 0.3111], ["O", 0.1256, 0.678, 0.4963], ["O", 0.8904, 0.126, 0.6061], ["O", 0.7204, 0.4829, 0.5798], ["In", 0.5798, 0.7686, 0.5215], ["Ge", 0.0007, 0.299, 0.8502], ["In", 0.8436, 0.3668, 0.243], ["O", 0.576, 0.6582, 0.6739], ["Ge", 0.2276, 0.9096, 0.1457], ["In", 0.6367, 0.0749, 0.6455], ["O", 0.3471, 0.3131, 0.6077], ["Ge", 0.3324, 0.301, 0.1641], ["Ge", 0.436, 0.6995, 0.7299], ["O", 0.8293, 0.6864, 0.7672], ["In", 0.8739, 0.0381, 0.785], ["O", 0.1429, 0.9518, 0.0232], ["O", 0.42, 0.3117, 0.2865], ["O", 0.8033, 0.2574, 0.1073], ["O", 0.1784, 0.4404, 0.5149], ["In", 0.068, 0.5256, 0.4027], ["In", 0.1579, 0.1512, 0.0373], ["O", 0.6211, 0.6195, 0.1032], ["O", 0.0433, 0.7092, 0.9168], ["O", 0.8907, 0.5507, 0.4136], ["Ge", 0.9032, 0.7488, 0.8894], ["Ge", 0.5028, 0.9851, 0.1129], ["O", 0.3647, 0.6733, 0.3978], ["In", 0.1841, 0.9421, 0.842], ["O", 0.2041, 0.7754, 0.2161], ["O", 0.4176, 0.6645, 0.1756], ["O", 0.0107, 0.165, 0.1747], ["In", 0.5244, 0.4885, 0.6203], ["Ge", 0.3769, 0.166, 0.6008], ["O", 0.3482, 0.938, 0.4081], ["O", 0.7579, 0.7389, 0.5266], ["Ge", 0.0335, 0.7964, 0.5006], ["Ge", 0.8615, 0.1198, 0.1735], ["In", 0.0719, 0.1362, 0.6188], ["In", 0.7897, 0.4945, 0.7422], ["O", 0.2118, 0.5313, 0.2852], ["Ge", 0.7566, 0.5754, 0.0611], ["O", 0.7549, 0.9199, 0.6991], ["O", 0.352, 0.433, 0.0916], ["In", 0.2076, 0.0464, 0.4057], ["In", 0.3158, 0.3835, 0.4231], ["Ge", 0.7463, 0.5284, 0.4373], ["O", 0.2561, 0.0992, 0.8747], ["In", 0.4719, 0.7137, 0.0159], ["O", 0.818, 0.7063, 0.0085], ["O", 0.005, 0.365, 0.3227], ["O", 0.9665, 0.8104, 0.6326], ["O", 0.7095, 0.1209, 0.7978], ["O", 0.4906, 0.4164, 0.4684], ["O", 0.9101, 0.1817, 0.8909], ["O", 0.563, 0.2963, 0.9595], ["O", 0.6162, 0.4132, 0.7575], ["O", 0.0791, 0.2874, 0.716], ["O", 0.3275, 0.3595, 0.8471], ["O", 0.9145, 0.4214, 0.8341], ["O", 0.4704, 0.1322, 0.7174], ["O", 0.7583, 0.7916, 0.242], ["O", 0.3705, 0.5628, 0.6989], ["In", 0.5786, 0.2774, 0.4003], ["O", 0.0479, 0.0125, 0.7503], ["O", 0.6259, 0.6158, 0.4025], ["In", 0.2185, 0.4138, 0.6911], ["In", 0.5881, 0.7092, 0.2541], ["O", 0.5204, 0.0483, 0.2541], ["O", 0.6989, 0.1745, 0.4982], ["O", 0.57, 0.9585, 0.53], ["O", 0.7087, 0.4003, 0.3524], ["O", 0.8747, 0.8941, 0.9141], ["O", 0.5379, 0.0719, 0.9955], ["O", 0.1163, 0.5444, 0.7504], ["O", 0.4554, 0.1441, 0.4678], ["O", 0.4132, 0.7999, 0.6168], ["O", 0.5444, 0.8407, 0.3582], ["O", 0.9624, 0.7887, 0.3688], ["Ge", 0.817, 0.796, 0.6477], ["Ge", 0.0847, 0.239, 0.2971], ["O", 0.0147, 0.1347, 0.4221], ["O", 0.8534, 0.5195, 0.1548], ["O", 0.8161, 0.9675, 0.4404], ["O", 0.1054, 0.3044, 0.9576], ["Ge", 0.1602, 0.6552, 0.8359], ["O", 0.2089, 0.2276, 0.3915], ["Ge", 0.8504, 0.8785, 0.3257], ["Ge", 0.4925, 0.9834, 0.3961], ["In", 0.2818, 0.7874, 0.4998], ["Ge", 0.3309, 0.4689, 0.9483], ["O", 0.4748, 0.5342, 0.9275], ["O", 0.2229, 0.7805, 0.7774], ["O", 0.4589, 0.775, 0.8561], ["O", 0.1824, 0.288, 0.1817], ["Ge", 0.2947, 0.657, 0.2641], ["O", 0.2467, 0.0883, 0.5901], ["O", 0.1387, 0.9058, 0.5009], ["In", 0.713, 0.1862, 0.9608], ["In", 0.774, 0.8758, 0.0768], ["O", 0.5868, 0.8547, 0.092]]}, "run_times": ["r²SCAN and HSE06 on the channel's crystal in our DFT code (4 atoms): 11 s on 16 vCPUs (Intel Xeon).", "melt, quench and vibrations of the glass with PET-MAD, 6 runs (110 atoms): 1,617 to 2,341 s each on 4 vCPUs (AMD EPYC).", "r²SCAN relaxation of the glass in our DFT code, 6 runs (110 atoms): 145 to 661 s each on 16 vCPUs (AMD EPYC).", "levels of the glass in our DFT code, once with HSE06 and twice with dielectric-dependent PBE0, 6 runs (110 atoms): 272 to 592 s each on 16 vCPUs (AMD EPYC, Intel Xeon).", "melt and quench of the insulator on the channel with PET-MAD, 10 runs (298 atoms): 800 to 2,537 s each on 16 vCPUs (AMD EPYC, Intel Xeon).", "r²SCAN relaxation of the stack in our DFT code, 10 runs (388 atoms): 312 to 782 s each on 16 vCPUs (AMD EPYC, Intel Xeon)."]}